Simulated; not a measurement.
{"formula": "FrCu2Cl6", "space_group": "C2/m", "property": "effective masses", "method": {"name": "r²SCAN+rVV10 without spin–orbit coupling or phonons, as the bare bands' conductivity masses, averaged over each edge's carriers at 300 K", "program": "The DFT code and BoltzTraP2 26.3.1"}, "notes": ["A carrier's mass is the harmonic mean over directions.", "The distance to the next band is the least at one k-point, among the states within 0.1 eV of the edge.", "The moments are held in their order, which a real crystal may have lost at 300 K. Another order, even of nearly the same energy, can halve or double a heavy mass.", "Values are capped at 50 mₑ. A heavier mass is only rough, and the interpolation's noise can make it far too light.", "The remaining notes are on the crystal's structure and ground state.", "Nearly all the compounds of Fr from which the hull is built are copies of like elements' compounds, so a missing competing phase is likelier than usual.", "r²SCAN binds monovalent Cu in halides too weakly against divalent Cu and the metal, by 0.3 to 0.5 eV for each Cu atom in our tests against measurement. So it makes the real CuCl, CuBr and CuI unstable, and halides with less Cu too stable.", "r²SCAN+rVV10 can choose the wrong magnetic order, or give one to a crystal that really has none."], "caution": "Some of these results are doubtful; see the notes after them.", "structure": {"cell": {"a": 10.344, "b": 5.895, "c": 7.585, "beta": 97.63}, "sites": [["Fr", "2a", 0, 0, 0], ["Cu", "4i", 0.357, 0, 0.5786], ["Cl", "4i", 0.1532, 0, 0.4535], ["Cl", "4i", 0.4296, 0, 0.3127], ["Cl", "4i", 0.3112, 0, 0.8516]], "relaxed_in": "r²SCAN+rVV10", "starting_structure": "a guess, made by putting other elements into another crystal's structure, with its cell estimated from like compounds, by learned potentials and a fit to DFT's volumes"}, "values": {"electron_mass_mₑ": 1.7, "electron_masses_by_direction_mₑ": {"along a": 0.59, "normal to the ab plane": "over 50", "along b": "over 50"}, "electron_density_of_states_mass_mₑ": 4.6, "effective_density_of_conduction_states_at_300_K_per_cm3": 2.4e+20, "distance_to_the_next_conduction_band_of_its_spin_eV": 0.44, "hole_mass_mₑ": 7.2, "hole_masses_by_direction_mₑ": {"at 3° from c": 2.8, "at 3° from the normal to the bc plane": 16, "along b": "over 50"}, "hole_density_of_states_mass_mₑ": 13, "effective_density_of_valence_states_at_300_K_per_cm3": 1.2e+21, "distance_to_the_next_valence_band_of_its_spin_eV": 0.2}, "ground_state": {"method": "r²SCAN+rVV10", "program": "dft", "energy_above_hull_meV_per_atom": 10, "magnetic_order": "antiferromagnetic"}, "notes_on_the_results": {"notes": ["Electrons: 0.59 mₑ along a, 51 normal to the ab plane and 63 along b, with a harmonic mean of 1.73. Their density-of-states mass, with all bands and valleys, is 4.56 mₑ. At the edge's own wavevector, the next band of its spin lies 0.58 eV higher. Among the states within 0.1 eV of the edge, that vertical distance falls to about 0.44 eV.", "Holes: 2.83 mₑ at 3° from c, 15.8 at 3° from the normal to the bc plane and 730 along b, with a harmonic mean of 7.17. Their density-of-states mass, with all bands and valleys, is 13.0 mₑ. At the edge's own wavevector, the next band of its spin lies 0.75 eV lower. Among the states within 0.1 eV of the edge, that vertical distance falls to about 0.20 eV.", "HSE06 puts a band edge in another valley, so the masses may differ from these.", "The gap of these bands, 0.20 eV, is well under HSE06's, 0.63, so their edges may be other states than the real ones, or have other shapes.", "The real crystal may be a metal, without these band edges.", "The magnetic cell is twice as large as the crystal's primitive cell. That folds the bands, so the next band can be the same one, brought from another wavevector.", "The remaining notes are on the crystal's structure and ground state.", "The crystal's relaxation moved far from the starting structure.", "In r²SCAN+rVV10, a gap as narrow as this crystal's is often half the real one, or less."], "on_the_method": {"known_error": "We have no test on magnets or on bands as narrow as its holes', whose masses depend strongly on the functional, and whose real carriers often hop as small polarons."}}, "run_times": {"this_property": ["r²SCAN+rVV10 single point with band energies, 5 runs (18 atoms, 243 k-points, spin-polarised): from 2.3 min (bands at 320 k-points) to 5.6 min (bands at 254 k-points) on 16 vCPUs, summing to 20 min.", "BoltzTraP2, band interpolation and Boltzmann transport (18 atoms, 10 bands, 518 irreducible k-points): 5 s on 4 vCPUs (AMD EPYC).", "Together these used 5.4 vCPU-hours."]}}